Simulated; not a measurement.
{"series": "On ZnF₂(110), one Zn atom takes 1 of an anionic ligand in exchange for the surface's halide", "what_changes": "the ligand", "about": "These values are gathered from the members' own records, and the series may have further members that aren't given here. A pair of members is compared in the methods that have both. The methods disagree on it if two put it in opposite orders, each by more than any stated margin, and it's otherwise too close to tell if one is within that margin. Signs are counted likewise. A percentage is null where the mean size is within the margin. Agreement between methods doesn't show that they're right.", "quantities": [{"quantity": "the energy to take up the last ligand from its acid, in eV", "methods_and_checks": ["A model of a step in thermal atomic layer etching. Materials and reagents are varied systematically, so this pair needn't be a known or workable etch. Each value is the energy of its equation's right side less the left, so a large positive one is a very unfavourable step. What isn't in square brackets is a gas. Each gas is the one written molecule, though some would condense or form dimers, as those of Al and Ga do strongly. Plane-wave PAW DFT, with no zero-point terms. Learned potentials proposed the structures, r²SCAN+rVV10 converged them, and any other method is a single point on those. RPBE has no dispersion term, so can put a state that dispersion binds, as it does a large adsorbed molecule, far too high. This sort missed our check against the temperatures at which chlorosilanes and TiCl₄ begin to etch fluoride powders, which tests only an order. Over 17 cases, the energy of an atom's whole removal from one flat face in r²SCAN+rVV10 put 28 of 38 like pairs (74%) in the measured order, where the mark was 75% and chance gives 50%. Those cases rest on seven slabs, and no other ligand or sort of surface was tested. With two or more ligands on the atom, one search alone can miss a far lower form. "], "members": [{"member": "Br", "note": "[surface] + HBr → [Zn with 1 Br] + HF.", "r²SCAN+rVV10": -0.42, "HSE06-D3(BJ)": -0.5, "rev-vdW-DF2": -0.44, "RPBE": -0.2, "ωB97M-V": -0.45}, {"member": "CF₃COO", "note": "[surface] + CF₃COOH → [Zn with 1 CF₃COO] + HF.", "r²SCAN+rVV10": -0.65, "HSE06-D3(BJ)": -0.58, "rev-vdW-DF2": -0.52, "RPBE": 0.03, "ωB97M-V": -0.67}, {"member": "CH₃", "note": "[surface] + CH₄ → [Zn with 1 CH₃] + HF.", "r²SCAN+rVV10": 2.2, "HSE06-D3(BJ)": 1.92, "rev-vdW-DF2": 1.74, "RPBE": 1.41, "ωB97M-V": 2.11}, {"member": "CH₃COO", "note": "[surface] + CH₃COOH → [Zn with 1 CH₃COO] + HF.", "r²SCAN+rVV10": -0.71, "HSE06-D3(BJ)": -0.65, "rev-vdW-DF2": -0.6, "RPBE": -0.06, "ωB97M-V": -0.73}, {"member": "Cl", "note": "[surface] + HCl → [Zn with 1 Cl] + HF.", "r²SCAN+rVV10": -0.25, "HSE06-D3(BJ)": -0.3, "rev-vdW-DF2": -0.29, "RPBE": -0.08, "ωB97M-V": -0.29}, {"member": "C₂H₅", "note": "[surface] + C₂H₆ → [Zn with 1 C₂H₅] + HF. By a learned potential, the surface with 1 C₂H₅ on its Zn atom and 1 F fewer is metastable by about 0.6 eV.", "r²SCAN+rVV10": 2.14, "HSE06-D3(BJ)": 2.09, "rev-vdW-DF2": 1.99, "RPBE": 2.42, "ωB97M-V": 2.14}, {"member": "H", "note": "[surface] + H₂ → [Zn with 1 H] + HF. With 1 H, 1 H lies under the surface, and no way there was calculated. So that state's energy isn't that of binding on top. By a learned potential, the surface with 1 H on its Zn atom and 1 F fewer is metastable by about 1.6 eV.", "r²SCAN+rVV10": 1.38, "HSE06-D3(BJ)": 1.15, "rev-vdW-DF2": 1.16, "RPBE": 0.95, "ωB97M-V": 1.33}, {"member": "HCOO", "note": "[surface] + HCOOH → [Zn with 1 HCOO] + HF.", "r²SCAN+rVV10": -0.61, "HSE06-D3(BJ)": -0.54, "rev-vdW-DF2": -0.49, "RPBE": -0.02, "ωB97M-V": -0.62}, {"member": "I", "note": "[surface] + HI → [Zn with 1 I] + HF.", "r²SCAN+rVV10": -0.47, "HSE06-D3(BJ)": -0.62, "rev-vdW-DF2": -0.5, "RPBE": -0.2, "ωB97M-V": -0.49}, {"member": "Me₂amd", "note": "[surface] + H(Me₂amd) → [Zn with 1 Me₂amd] + HF. Me₂amd is N,N'-dimethylacetamidinate.", "r²SCAN+rVV10": -0.58, "HSE06-D3(BJ)": -0.51, "rev-vdW-DF2": -0.51, "RPBE": 0.53, "ωB97M-V": -0.58}, {"member": "NMe₂", "note": "[surface] + HNMe₂ → [Zn with 1 NMe₂] + HF. NMe₂ is dimethylamide.", "r²SCAN+rVV10": 0.96, "HSE06-D3(BJ)": 1.12, "rev-vdW-DF2": 0.9, "RPBE": 1.79, "ωB97M-V": 0.94}, {"member": "OCH₃", "note": "[surface] + CH₃OH → [Zn with 1 OCH₃] + HF.", "r²SCAN+rVV10": 0.03, "HSE06-D3(BJ)": 0.04, "rev-vdW-DF2": -0.06, "RPBE": 0.29, "ωB97M-V": 0.0}, {"member": "OH", "note": "[surface] + H₂O → [Zn with 1 OH] + HF.", "r²SCAN+rVV10": 0.05, "HSE06-D3(BJ)": 0.02, "rev-vdW-DF2": -0.03, "RPBE": 0.1, "ωB97M-V": 0.03}, {"member": "OiPr", "note": "[surface] + iPrOH → [Zn with 1 OiPr] + HF. OiPr is isopropoxide.", "r²SCAN+rVV10": -0.33, "HSE06-D3(BJ)": -0.25, "rev-vdW-DF2": -0.3, "RPBE": 0.49, "ωB97M-V": -0.33}, {"member": "acac", "note": "[surface] + Hacac → [Zn with 1 acac] + HF. acac is acetylacetonate.", "r²SCAN+rVV10": -0.44, "HSE06-D3(BJ)": -0.43, "rev-vdW-DF2": -0.25, "RPBE": 0.48, "ωB97M-V": -0.49}, {"member": "acnac", "note": "[surface] + Hacnac → [Zn with 1 acnac] + HF. acnac is 4-iminopent-2-en-2-olate.", "r²SCAN+rVV10": -0.63, "HSE06-D3(BJ)": -0.6, "rev-vdW-DF2": -0.47, "RPBE": 0.4, "ωB97M-V": -0.65}, {"member": "dmae", "note": "[surface] + Hdmae → [Zn with 1 dmae] + HF. dmae is 2-dimethylaminoethoxide.", "r²SCAN+rVV10": -1.21, "HSE06-D3(BJ)": -1.08, "rev-vdW-DF2": -1.07, "RPBE": 0.1, "ωB97M-V": -1.23}, {"member": "hfac", "note": "[surface] + Hhfac → [Zn with 1 hfac] + HF. hfac is hexafluoroacetylacetonate.", "r²SCAN+rVV10": -0.64, "HSE06-D3(BJ)": -0.39, "rev-vdW-DF2": -0.26, "RPBE": 0.85, "ωB97M-V": -0.58}, {"member": "tfac", "note": "[surface] + Htfac → [Zn with 1 tfac] + HF. tfac is trifluoroacetylacetonate.", "r²SCAN+rVV10": -0.54, "HSE06-D3(BJ)": -0.44, "rev-vdW-DF2": -0.26, "RPBE": 0.6, "ωB97M-V": -0.59}], "agreement": {"margin": 0.03, "all methods but RPBE": {"on_each_member's_sign": {"agree": 17, "disagree": 1, "too_close_to_tell": 1}, "on_each_pair's_order": {"agree": 133, "disagree": 18, "too_close_to_tell": 20}}, "all methods": {"on_each_member's_sign": {"agree": 8, "disagree": 8, "too_close_to_tell": 3}, "on_each_pair's_order": {"agree": 102, "disagree": 56, "too_close_to_tell": 13}}, "HSE06-D3(BJ) against r²SCAN+rVV10": {"on_each_member's_sign": {"agree": 17, "disagree": 0, "too_close_to_tell": 2}, "on_each_pair's_order": {"agree": 145, "disagree": 12, "too_close_to_tell": 14}, "mean_difference": 0.00895, "mean_absolute_difference_as_percent_of_the_mean_size": 13.4, "mean_absolute_difference_in_changes_between_members_as_percent_of_their_mean_size": 14.8}, "rev-vdW-DF2 against r²SCAN+rVV10": {"on_each_member's_sign": {"agree": 17, "disagree": 0, "too_close_to_tell": 2}, "on_each_pair's_order": {"agree": 138, "disagree": 11, "too_close_to_tell": 22}, "mean_difference": 0.0242, "mean_absolute_difference_as_percent_of_the_mean_size": 19.4, "mean_absolute_difference_in_changes_between_members_as_percent_of_their_mean_size": 21.4}, "ωB97M-V against r²SCAN+rVV10": {"on_each_member's_sign": {"agree": 17, "disagree": 0, "too_close_to_tell": 2}, "on_each_pair's_order": {"agree": 157, "disagree": 0, "too_close_to_tell": 14}, "mean_difference": -0.0226, "mean_absolute_difference_as_percent_of_the_mean_size": 3.9, "mean_absolute_difference_in_changes_between_members_as_percent_of_their_mean_size": 3.1}, "RPBE against r²SCAN+rVV10": {"on_each_member's_sign": {"agree": 9, "disagree": 7, "too_close_to_tell": 3}, "on_each_pair's_order": {"agree": 106, "disagree": 52, "too_close_to_tell": 13}, "mean_difference": 0.558, "mean_absolute_difference_as_percent_of_the_mean_size": 91.6, "mean_absolute_difference_in_changes_between_members_as_percent_of_their_mean_size": 67.6}}}, {"quantity": "the energy for the atom to leave with its ligands, in eV", "methods_and_checks": ["A model of a step in thermal atomic layer etching. Materials and reagents are varied systematically, so this pair needn't be a known or workable etch. Each value is the energy of its equation's right side less the left, so a large positive one is a very unfavourable step. What isn't in square brackets is a gas. Each gas is the one written molecule, though some would condense or form dimers, as those of Al and Ga do strongly. Plane-wave PAW DFT, with no zero-point terms. Learned potentials proposed the structures, r²SCAN+rVV10 converged them, and any other method is a single point on those. RPBE has no dispersion term, so can put a state that dispersion binds, as it does a large adsorbed molecule, far too high. This sort missed our check against the temperatures at which chlorosilanes and TiCl₄ begin to etch fluoride powders, which tests only an order. Over 17 cases, the energy of an atom's whole removal from one flat face in r²SCAN+rVV10 put 28 of 38 like pairs (74%) in the measured order, where the mark was 75% and chance gives 50%. Those cases rest on seven slabs, and no other ligand or sort of surface was tested. With two or more ligands on the atom, one search alone can miss a far lower form. "], "members": [{"member": "Br", "note": "[Zn with 1 Br] → [vacancy] + ZnFBr. In r²SCAN+rVV10 the vacancy can heal by 0.7 eV.", "r²SCAN+rVV10": 3.61, "HSE06-D3(BJ)": 3.17, "rev-vdW-DF2": 2.76, "RPBE": 1.23, "ωB97M-V": 3.44}, {"member": "CF₃COO", "note": "[Zn with 1 CF₃COO] → [vacancy] + ZnF(CF₃COO). In r²SCAN+rVV10 the vacancy can heal by 0.7 eV.", "r²SCAN+rVV10": 4.55, "HSE06-D3(BJ)": 4.03, "rev-vdW-DF2": 3.57, "RPBE": 1.82, "ωB97M-V": 4.38}, {"member": "CH₃", "note": "[Zn with 1 CH₃] → [vacancy] + ZnF(CH₃). In r²SCAN+rVV10 the vacancy can heal by 0.7 eV.", "r²SCAN+rVV10": 2.45, "HSE06-D3(BJ)": 2.22, "rev-vdW-DF2": 1.91, "RPBE": 0.99, "ωB97M-V": 2.33}, {"member": "CH₃COO", "note": "[Zn with 1 CH₃COO] → [vacancy] + ZnF(CH₃COO). In r²SCAN+rVV10 the vacancy can heal by 0.7 eV.", "r²SCAN+rVV10": 4.53, "HSE06-D3(BJ)": 4.02, "rev-vdW-DF2": 3.57, "RPBE": 1.84, "ωB97M-V": 4.36}, {"member": "Cl", "note": "[Zn with 1 Cl] → [vacancy] + ZnFCl. In r²SCAN+rVV10 the vacancy can heal by 0.7 eV.", "r²SCAN+rVV10": 3.61, "HSE06-D3(BJ)": 3.16, "rev-vdW-DF2": 2.76, "RPBE": 1.29, "ωB97M-V": 3.45}, {"member": "C₂H₅", "note": "[Zn with 1 C₂H₅] → [vacancy] + ZnF(C₂H₅). By a learned potential, the surface with 1 C₂H₅ on its Zn atom and 1 F fewer is metastable by about 0.6 eV. In r²SCAN+rVV10 the vacancy can heal by 0.7 eV.", "r²SCAN+rVV10": 2.61, "HSE06-D3(BJ)": 2.15, "rev-vdW-DF2": 1.74, "RPBE": 0.08, "ωB97M-V": 2.42}, {"member": "H", "note": "[Zn with 1 H] → [vacancy] + ZnHF. With 1 H, 1 H lies under the surface, and no way there was calculated. So that state's energy isn't that of binding on top. By a learned potential, the surface with 1 H on its Zn atom and 1 F fewer is metastable by about 1.6 eV. In r²SCAN+rVV10 the vacancy can heal by 0.7 eV.", "r²SCAN+rVV10": 2.9, "HSE06-D3(BJ)": 2.59, "rev-vdW-DF2": 2.15, "RPBE": 1.05, "ωB97M-V": 2.7}, {"member": "HCOO", "note": "[Zn with 1 HCOO] → [vacancy] + ZnF(HCOO). In r²SCAN+rVV10 the vacancy can heal by 0.7 eV.", "r²SCAN+rVV10": 4.47, "HSE06-D3(BJ)": 3.95, "rev-vdW-DF2": 3.5, "RPBE": 1.83, "ωB97M-V": 4.29}, {"member": "I", "note": "[Zn with 1 I] → [vacancy] + ZnFI. In r²SCAN+rVV10 the vacancy can heal by 0.7 eV.", "r²SCAN+rVV10": 3.56, "HSE06-D3(BJ)": 3.17, "rev-vdW-DF2": 2.72, "RPBE": 1.13, "ωB97M-V": 3.38}, {"member": "Me₂amd", "note": "[Zn with 1 Me₂amd] → [vacancy] + ZnF(Me₂amd). In r²SCAN+rVV10 the vacancy can heal by 0.7 eV.", "r²SCAN+rVV10": 4.46, "HSE06-D3(BJ)": 3.91, "rev-vdW-DF2": 3.53, "RPBE": 1.33, "ωB97M-V": 4.29}, {"member": "NMe₂", "note": "[Zn with 1 NMe₂] → [vacancy] + ZnF(NMe₂). In r²SCAN+rVV10 the vacancy can heal by 0.7 eV.", "r²SCAN+rVV10": 3.63, "HSE06-D3(BJ)": 3.01, "rev-vdW-DF2": 2.71, "RPBE": 0.65, "ωB97M-V": 3.5}, {"member": "OCH₃", "note": "[Zn with 1 OCH₃] → [vacancy] + ZnF(OCH₃). In r²SCAN+rVV10 the vacancy can heal by 0.7 eV.", "r²SCAN+rVV10": 4.36, "HSE06-D3(BJ)": 3.91, "rev-vdW-DF2": 3.49, "RPBE": 1.93, "ωB97M-V": 4.24}, {"member": "OH", "note": "[Zn with 1 OH] → [vacancy] + ZnF(OH). In r²SCAN+rVV10 the vacancy can heal by 0.7 eV.", "r²SCAN+rVV10": 4.27, "HSE06-D3(BJ)": 3.85, "rev-vdW-DF2": 3.38, "RPBE": 2.02, "ωB97M-V": 4.12}, {"member": "OiPr", "note": "[Zn with 1 OiPr] → [vacancy] + ZnF(OiPr). In r²SCAN+rVV10 the vacancy can heal by 0.7 eV.", "r²SCAN+rVV10": 4.62, "HSE06-D3(BJ)": 4.13, "rev-vdW-DF2": 3.65, "RPBE": 1.7, "ωB97M-V": 4.5}, {"member": "acac", "note": "[Zn with 1 acac] → [vacancy] + ZnF(acac). In r²SCAN+rVV10 the vacancy can heal by 0.7 eV.", "r²SCAN+rVV10": 3.93, "HSE06-D3(BJ)": 3.46, "rev-vdW-DF2": 2.96, "RPBE": 1.07, "ωB97M-V": 3.75}, {"member": "acnac", "note": "[Zn with 1 acnac] → [vacancy] + ZnF(acnac). In r²SCAN+rVV10 the vacancy can heal by 0.7 eV.", "r²SCAN+rVV10": 4.05, "HSE06-D3(BJ)": 3.58, "rev-vdW-DF2": 3.1, "RPBE": 1.12, "ωB97M-V": 3.89}, {"member": "dmae", "note": "[Zn with 1 dmae] → [vacancy] + ZnF(dmae). In r²SCAN+rVV10 the vacancy can heal by 0.7 eV.", "r²SCAN+rVV10": 4.89, "HSE06-D3(BJ)": 4.37, "rev-vdW-DF2": 3.91, "RPBE": 1.69, "ωB97M-V": 4.78}, {"member": "hfac", "note": "[Zn with 1 hfac] → [vacancy] + ZnF(hfac). In r²SCAN+rVV10 the vacancy can heal by 0.7 eV.", "r²SCAN+rVV10": 4.15, "HSE06-D3(BJ)": 3.45, "rev-vdW-DF2": 3.0, "RPBE": 0.73, "ωB97M-V": 3.9}, {"member": "tfac", "note": "[Zn with 1 tfac] → [vacancy] + ZnF(tfac). In r²SCAN+rVV10 the vacancy can heal by 0.7 eV.", "r²SCAN+rVV10": 4.07, "HSE06-D3(BJ)": 3.51, "rev-vdW-DF2": 3.02, "RPBE": 1.02, "ωB97M-V": 3.9}], "agreement": {"margin": 0.03, "all methods but RPBE": {"on_each_member's_sign": {"agree": 19, "disagree": 0}, "on_each_pair's_order": {"agree": 156, "disagree": 6, "too_close_to_tell": 9}}, "all methods": {"on_each_member's_sign": {"agree": 19, "disagree": 0}, "on_each_pair's_order": {"agree": 116, "disagree": 42, "too_close_to_tell": 13}}, "HSE06-D3(BJ) against r²SCAN+rVV10": {"on_each_member's_sign": {"agree": 19, "disagree": 0}, "on_each_pair's_order": {"agree": 157, "disagree": 4, "too_close_to_tell": 10}, "mean_difference": -0.478, "mean_absolute_difference_as_percent_of_the_mean_size": 12.2, "mean_absolute_difference_in_changes_between_members_as_percent_of_their_mean_size": 14.7}, "rev-vdW-DF2 against r²SCAN+rVV10": {"on_each_member's_sign": {"agree": 19, "disagree": 0}, "on_each_pair's_order": {"agree": 160, "disagree": 2, "too_close_to_tell": 9}, "mean_difference": -0.91, "mean_absolute_difference_as_percent_of_the_mean_size": 23.1, "mean_absolute_difference_in_changes_between_members_as_percent_of_their_mean_size": 16.8}, "ωB97M-V against r²SCAN+rVV10": {"on_each_member's_sign": {"agree": 19, "disagree": 0}, "on_each_pair's_order": {"agree": 163, "disagree": 0, "too_close_to_tell": 8}, "mean_difference": -0.163, "mean_absolute_difference_as_percent_of_the_mean_size": 4.1, "mean_absolute_difference_in_changes_between_members_as_percent_of_their_mean_size": 4.8}, "RPBE against r²SCAN+rVV10": {"on_each_member's_sign": {"agree": 19, "disagree": 0}, "on_each_pair's_order": {"agree": 118, "disagree": 40, "too_close_to_tell": 13}, "mean_difference": -2.64, "mean_absolute_difference_as_percent_of_the_mean_size": 67.2, "mean_absolute_difference_in_changes_between_members_as_percent_of_their_mean_size": 69.9}}}, {"quantity": "the energy of the whole removal from this site, in eV", "methods_and_checks": ["A model of a step in thermal atomic layer etching. Materials and reagents are varied systematically, so this pair needn't be a known or workable etch. Each value is the energy of its equation's right side less the left, so a large positive one is a very unfavourable step. What isn't in square brackets is a gas. Each gas is the one written molecule, though some would condense or form dimers, as those of Al and Ga do strongly. Plane-wave PAW DFT, with no zero-point terms. Learned potentials proposed the structures, r²SCAN+rVV10 converged them, and any other method is a single point on those. RPBE has no dispersion term, so can put a state that dispersion binds, as it does a large adsorbed molecule, far too high. This sort missed our check against the temperatures at which chlorosilanes and TiCl₄ begin to etch fluoride powders, which tests only an order. Over 17 cases, the energy of an atom's whole removal from one flat face in r²SCAN+rVV10 put 28 of 38 like pairs (74%) in the measured order, where the mark was 75% and chance gives 50%. Those cases rest on seven slabs, and no other ligand or sort of surface was tested. With two or more ligands on the atom, one search alone can miss a far lower form. "], "members": [{"member": "Br", "note": "[surface] + HBr → [vacancy] + ZnFBr + HF. In r²SCAN+rVV10 the vacancy can heal by 0.7 eV.", "r²SCAN+rVV10": 3.19, "HSE06-D3(BJ)": 2.67, "rev-vdW-DF2": 2.31, "RPBE": 1.03, "ωB97M-V": 2.99}, {"member": "CF₃COO", "note": "[surface] + CF₃COOH → [vacancy] + ZnF(CF₃COO) + HF. In r²SCAN+rVV10 the vacancy can heal by 0.7 eV.", "r²SCAN+rVV10": 3.9, "HSE06-D3(BJ)": 3.45, "rev-vdW-DF2": 3.05, "RPBE": 1.84, "ωB97M-V": 3.72}, {"member": "CH₃", "note": "[surface] + CH₄ → [vacancy] + ZnF(CH₃) + HF. In r²SCAN+rVV10 the vacancy can heal by 0.7 eV.", "r²SCAN+rVV10": 4.65, "HSE06-D3(BJ)": 4.14, "rev-vdW-DF2": 3.64, "RPBE": 2.4, "ωB97M-V": 4.44}, {"member": "CH₃COO", "note": "[surface] + CH₃COOH → [vacancy] + ZnF(CH₃COO) + HF. In r²SCAN+rVV10 the vacancy can heal by 0.7 eV.", "r²SCAN+rVV10": 3.81, "HSE06-D3(BJ)": 3.37, "rev-vdW-DF2": 2.96, "RPBE": 1.78, "ωB97M-V": 3.63}, {"member": "Cl", "note": "[surface] + HCl → [vacancy] + ZnFCl + HF. In r²SCAN+rVV10 the vacancy can heal by 0.7 eV.", "r²SCAN+rVV10": 3.36, "HSE06-D3(BJ)": 2.86, "rev-vdW-DF2": 2.48, "RPBE": 1.2, "ωB97M-V": 3.17}, {"member": "C₂H₅", "note": "[surface] + C₂H₆ → [vacancy] + ZnF(C₂H₅) + HF. In r²SCAN+rVV10 the vacancy can heal by 0.7 eV.", "r²SCAN+rVV10": 4.74, "HSE06-D3(BJ)": 4.24, "rev-vdW-DF2": 3.73, "RPBE": 2.5, "ωB97M-V": 4.55}, {"member": "H", "note": "[surface] + H₂ → [vacancy] + ZnHF + HF. In r²SCAN+rVV10 the vacancy can heal by 0.7 eV.", "r²SCAN+rVV10": 4.28, "HSE06-D3(BJ)": 3.74, "rev-vdW-DF2": 3.31, "RPBE": 2.0, "ωB97M-V": 4.03}, {"member": "HCOO", "note": "[surface] + HCOOH → [vacancy] + ZnF(HCOO) + HF. In r²SCAN+rVV10 the vacancy can heal by 0.7 eV.", "r²SCAN+rVV10": 3.85, "HSE06-D3(BJ)": 3.41, "rev-vdW-DF2": 3.0, "RPBE": 1.81, "ωB97M-V": 3.67}, {"member": "I", "note": "[surface] + HI → [vacancy] + ZnFI + HF. In r²SCAN+rVV10 the vacancy can heal by 0.7 eV.", "r²SCAN+rVV10": 3.09, "HSE06-D3(BJ)": 2.55, "rev-vdW-DF2": 2.22, "RPBE": 0.93, "ωB97M-V": 2.89}, {"member": "Me₂amd", "note": "[surface] + H(Me₂amd) → [vacancy] + ZnF(Me₂amd) + HF. In r²SCAN+rVV10 the vacancy can heal by 0.7 eV.", "r²SCAN+rVV10": 3.88, "HSE06-D3(BJ)": 3.4, "rev-vdW-DF2": 3.02, "RPBE": 1.86, "ωB97M-V": 3.72}, {"member": "NMe₂", "note": "[surface] + HNMe₂ → [vacancy] + ZnF(NMe₂) + HF. In r²SCAN+rVV10 the vacancy can heal by 0.7 eV.", "r²SCAN+rVV10": 4.6, "HSE06-D3(BJ)": 4.14, "rev-vdW-DF2": 3.61, "RPBE": 2.44, "ωB97M-V": 4.44}, {"member": "OCH₃", "note": "[surface] + CH₃OH → [vacancy] + ZnF(OCH₃) + HF. In r²SCAN+rVV10 the vacancy can heal by 0.7 eV.", "r²SCAN+rVV10": 4.39, "HSE06-D3(BJ)": 3.95, "rev-vdW-DF2": 3.42, "RPBE": 2.21, "ωB97M-V": 4.24}, {"member": "OH", "note": "[surface] + H₂O → [vacancy] + ZnF(OH) + HF. In r²SCAN+rVV10 the vacancy can heal by 0.7 eV.", "r²SCAN+rVV10": 4.31, "HSE06-D3(BJ)": 3.87, "rev-vdW-DF2": 3.35, "RPBE": 2.12, "ωB97M-V": 4.15}, {"member": "OiPr", "note": "[surface] + iPrOH → [vacancy] + ZnF(OiPr) + HF. In r²SCAN+rVV10 the vacancy can heal by 0.7 eV.", "r²SCAN+rVV10": 4.29, "HSE06-D3(BJ)": 3.87, "rev-vdW-DF2": 3.35, "RPBE": 2.19, "ωB97M-V": 4.17}, {"member": "acac", "note": "[surface] + Hacac → [vacancy] + ZnF(acac) + HF. In r²SCAN+rVV10 the vacancy can heal by 0.7 eV.", "r²SCAN+rVV10": 3.48, "HSE06-D3(BJ)": 3.03, "rev-vdW-DF2": 2.71, "RPBE": 1.56, "ωB97M-V": 3.27}, {"member": "acnac", "note": "[surface] + Hacnac → [vacancy] + ZnF(acnac) + HF. In r²SCAN+rVV10 the vacancy can heal by 0.7 eV.", "r²SCAN+rVV10": 3.42, "HSE06-D3(BJ)": 2.98, "rev-vdW-DF2": 2.63, "RPBE": 1.51, "ωB97M-V": 3.25}, {"member": "dmae", "note": "[surface] + Hdmae → [vacancy] + ZnF(dmae) + HF. In r²SCAN+rVV10 the vacancy can heal by 0.7 eV.", "r²SCAN+rVV10": 3.67, "HSE06-D3(BJ)": 3.29, "rev-vdW-DF2": 2.83, "RPBE": 1.79, "ωB97M-V": 3.55}, {"member": "hfac", "note": "[surface] + Hhfac → [vacancy] + ZnF(hfac) + HF. In r²SCAN+rVV10 the vacancy can heal by 0.7 eV.", "r²SCAN+rVV10": 3.51, "HSE06-D3(BJ)": 3.06, "rev-vdW-DF2": 2.74, "RPBE": 1.59, "ωB97M-V": 3.32}, {"member": "tfac", "note": "[surface] + Htfac → [vacancy] + ZnF(tfac) + HF. In r²SCAN+rVV10 the vacancy can heal by 0.7 eV.", "r²SCAN+rVV10": 3.53, "HSE06-D3(BJ)": 3.08, "rev-vdW-DF2": 2.76, "RPBE": 1.61, "ωB97M-V": 3.31}], "agreement": {"margin": 0.03, "all methods but RPBE": {"on_each_member's_sign": {"agree": 19, "disagree": 0}, "on_each_pair's_order": {"agree": 161, "disagree": 0, "too_close_to_tell": 10}}, "all methods": {"on_each_member's_sign": {"agree": 19, "disagree": 0}, "on_each_pair's_order": {"agree": 156, "disagree": 1, "too_close_to_tell": 14}}, "HSE06-D3(BJ) against r²SCAN+rVV10": {"on_each_member's_sign": {"agree": 19, "disagree": 0}, "on_each_pair's_order": {"agree": 162, "disagree": 0, "too_close_to_tell": 9}, "mean_difference": -0.466, "mean_absolute_difference_as_percent_of_the_mean_size": 12.0, "mean_absolute_difference_in_changes_between_members_as_percent_of_their_mean_size": 7.9}, "rev-vdW-DF2 against r²SCAN+rVV10": {"on_each_member's_sign": {"agree": 19, "disagree": 0}, "on_each_pair's_order": {"agree": 163, "disagree": 0, "too_close_to_tell": 8}, "mean_difference": -0.886, "mean_absolute_difference_as_percent_of_the_mean_size": 22.8, "mean_absolute_difference_in_changes_between_members_as_percent_of_their_mean_size": 15.9}, "ωB97M-V against r²SCAN+rVV10": {"on_each_member's_sign": {"agree": 19, "disagree": 0}, "on_each_pair's_order": {"agree": 162, "disagree": 0, "too_close_to_tell": 9}, "mean_difference": -0.181, "mean_absolute_difference_as_percent_of_the_mean_size": 4.7, "mean_absolute_difference_in_changes_between_members_as_percent_of_their_mean_size": 6.1}, "RPBE against r²SCAN+rVV10": {"on_each_member's_sign": {"agree": 19, "disagree": 0}, "on_each_pair's_order": {"agree": 158, "disagree": 1, "too_close_to_tell": 12}, "mean_difference": -2.08, "mean_absolute_difference_as_percent_of_the_mean_size": 53.5, "mean_absolute_difference_in_changes_between_members_as_percent_of_their_mean_size": 25.0}}}, {"quantity": "the energy of the whole removal from the bulk crystal, in eV", "methods_and_checks": ["A model of a step in thermal atomic layer etching. Materials and reagents are varied systematically, so this pair needn't be a known or workable etch. Each value is the energy of its equation's right side less the left, so a large positive one is a very unfavourable step. What isn't in square brackets is a gas. Each gas is the one written molecule, though some would condense or form dimers, as those of Al and Ga do strongly. Plane-wave PAW DFT, with no zero-point terms. Learned potentials proposed the structures, r²SCAN+rVV10 converged them, and any other method is a single point on those. RPBE has no dispersion term, so can put a state that dispersion binds, as it does a large adsorbed molecule, far too high. This sort missed our check against the temperatures at which chlorosilanes and TiCl₄ begin to etch fluoride powders, which tests only an order. Over 17 cases, the energy of an atom's whole removal from one flat face in r²SCAN+rVV10 put 28 of 38 like pairs (74%) in the measured order, where the mark was 75% and chance gives 50%. Those cases rest on seven slabs, and no other ligand or sort of surface was tested. With two or more ligands on the atom, one search alone can miss a far lower form. "], "members": [{"member": "Br", "note": "[Zn's share of the crystal] + HBr → ZnFBr + HF.", "r²SCAN+rVV10": 2.01, "HSE06-D3(BJ)": 1.66, "rev-vdW-DF2": 1.39, "RPBE": 0.48, "ωB97M-V": 1.86}, {"member": "CF₃COO", "note": "[Zn's share of the crystal] + CF₃COOH → ZnF(CF₃COO) + HF.", "r²SCAN+rVV10": 2.72, "HSE06-D3(BJ)": 2.44, "rev-vdW-DF2": 2.12, "RPBE": 1.29, "ωB97M-V": 2.59}, {"member": "CH₃", "note": "[Zn's share of the crystal] + CH₄ → ZnF(CH₃) + HF.", "r²SCAN+rVV10": 3.47, "HSE06-D3(BJ)": 3.13, "rev-vdW-DF2": 2.72, "RPBE": 1.84, "ωB97M-V": 3.31}, {"member": "CH₃COO", "note": "[Zn's share of the crystal] + CH₃COOH → ZnF(CH₃COO) + HF.", "r²SCAN+rVV10": 2.64, "HSE06-D3(BJ)": 2.36, "rev-vdW-DF2": 2.04, "RPBE": 1.22, "ωB97M-V": 2.5}, {"member": "Cl", "note": "[Zn's share of the crystal] + HCl → ZnFCl + HF.", "r²SCAN+rVV10": 2.18, "HSE06-D3(BJ)": 1.85, "rev-vdW-DF2": 1.55, "RPBE": 0.65, "ωB97M-V": 2.04}, {"member": "C₂H₅", "note": "[Zn's share of the crystal] + C₂H₆ → ZnF(C₂H₅) + HF.", "r²SCAN+rVV10": 3.57, "HSE06-D3(BJ)": 3.23, "rev-vdW-DF2": 2.8, "RPBE": 1.95, "ωB97M-V": 3.43}, {"member": "H", "note": "[Zn's share of the crystal] + H₂ → ZnHF + HF.", "r²SCAN+rVV10": 3.1, "HSE06-D3(BJ)": 2.73, "rev-vdW-DF2": 2.39, "RPBE": 1.45, "ωB97M-V": 2.9}, {"member": "HCOO", "note": "[Zn's share of the crystal] + HCOOH → ZnF(HCOO) + HF.", "r²SCAN+rVV10": 2.68, "HSE06-D3(BJ)": 2.4, "rev-vdW-DF2": 2.08, "RPBE": 1.25, "ωB97M-V": 2.54}, {"member": "I", "note": "[Zn's share of the crystal] + HI → ZnFI + HF.", "r²SCAN+rVV10": 1.91, "HSE06-D3(BJ)": 1.54, "rev-vdW-DF2": 1.3, "RPBE": 0.38, "ωB97M-V": 1.76}, {"member": "Me₂amd", "note": "[Zn's share of the crystal] + H(Me₂amd) → ZnF(Me₂amd) + HF.", "r²SCAN+rVV10": 2.71, "HSE06-D3(BJ)": 2.39, "rev-vdW-DF2": 2.09, "RPBE": 1.31, "ωB97M-V": 2.59}, {"member": "NMe₂", "note": "[Zn's share of the crystal] + HNMe₂ → ZnF(NMe₂) + HF.", "r²SCAN+rVV10": 3.42, "HSE06-D3(BJ)": 3.12, "rev-vdW-DF2": 2.69, "RPBE": 1.89, "ωB97M-V": 3.31}, {"member": "OCH₃", "note": "[Zn's share of the crystal] + CH₃OH → ZnF(OCH₃) + HF.", "r²SCAN+rVV10": 3.21, "HSE06-D3(BJ)": 2.94, "rev-vdW-DF2": 2.5, "RPBE": 1.66, "ωB97M-V": 3.11}, {"member": "OH", "note": "[Zn's share of the crystal] + H₂O → ZnF(OH) + HF.", "r²SCAN+rVV10": 3.14, "HSE06-D3(BJ)": 2.86, "rev-vdW-DF2": 2.43, "RPBE": 1.56, "ωB97M-V": 3.02}, {"member": "OiPr", "note": "[Zn's share of the crystal] + iPrOH → ZnF(OiPr) + HF.", "r²SCAN+rVV10": 3.11, "HSE06-D3(BJ)": 2.86, "rev-vdW-DF2": 2.42, "RPBE": 1.63, "ωB97M-V": 3.04}, {"member": "acac", "note": "[Zn's share of the crystal] + Hacac → ZnF(acac) + HF.", "r²SCAN+rVV10": 2.31, "HSE06-D3(BJ)": 2.02, "rev-vdW-DF2": 1.78, "RPBE": 1.0, "ωB97M-V": 2.14}, {"member": "acnac", "note": "[Zn's share of the crystal] + Hacnac → ZnF(acnac) + HF.", "r²SCAN+rVV10": 2.24, "HSE06-D3(BJ)": 1.97, "rev-vdW-DF2": 1.71, "RPBE": 0.96, "ωB97M-V": 2.12}, {"member": "dmae", "note": "[Zn's share of the crystal] + Hdmae → ZnF(dmae) + HF.", "r²SCAN+rVV10": 2.5, "HSE06-D3(BJ)": 2.28, "rev-vdW-DF2": 1.91, "RPBE": 1.24, "ωB97M-V": 2.43}, {"member": "hfac", "note": "[Zn's share of the crystal] + Hhfac → ZnF(hfac) + HF.", "r²SCAN+rVV10": 2.33, "HSE06-D3(BJ)": 2.05, "rev-vdW-DF2": 1.81, "RPBE": 1.03, "ωB97M-V": 2.19}, {"member": "tfac", "note": "[Zn's share of the crystal] + Htfac → ZnF(tfac) + HF.", "r²SCAN+rVV10": 2.36, "HSE06-D3(BJ)": 2.07, "rev-vdW-DF2": 1.84, "RPBE": 1.06, "ωB97M-V": 2.18}], "agreement": {"margin": 0.03, "all methods but RPBE": {"on_each_member's_sign": {"agree": 19, "disagree": 0}, "on_each_pair's_order": {"agree": 162, "disagree": 0, "too_close_to_tell": 9}}, "all methods": {"on_each_member's_sign": {"agree": 19, "disagree": 0}, "on_each_pair's_order": {"agree": 158, "disagree": 1, "too_close_to_tell": 12}}, "HSE06-D3(BJ) against r²SCAN+rVV10": {"on_each_member's_sign": {"agree": 19, "disagree": 0}, "on_each_pair's_order": {"agree": 163, "disagree": 0, "too_close_to_tell": 8}, "mean_difference": -0.301, "mean_absolute_difference_as_percent_of_the_mean_size": 11.1, "mean_absolute_difference_in_changes_between_members_as_percent_of_their_mean_size": 7.7}, "rev-vdW-DF2 against r²SCAN+rVV10": {"on_each_member's_sign": {"agree": 19, "disagree": 0}, "on_each_pair's_order": {"agree": 164, "disagree": 0, "too_close_to_tell": 7}, "mean_difference": -0.634, "mean_absolute_difference_as_percent_of_the_mean_size": 23.3, "mean_absolute_difference_in_changes_between_members_as_percent_of_their_mean_size": 15.6}, "ωB97M-V against r²SCAN+rVV10": {"on_each_member's_sign": {"agree": 19, "disagree": 0}, "on_each_pair's_order": {"agree": 163, "disagree": 0, "too_close_to_tell": 8}, "mean_difference": -0.134, "mean_absolute_difference_as_percent_of_the_mean_size": 4.9, "mean_absolute_difference_in_changes_between_members_as_percent_of_their_mean_size": 6.2}, "RPBE against r²SCAN+rVV10": {"on_each_member's_sign": {"agree": 19, "disagree": 0}, "on_each_pair's_order": {"agree": 160, "disagree": 1, "too_close_to_tell": 10}, "mean_difference": -1.46, "mean_absolute_difference_as_percent_of_the_mean_size": 53.8, "mean_absolute_difference_in_changes_between_members_as_percent_of_their_mean_size": 24.6}}}]}